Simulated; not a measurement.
{"formula": "Ca2IrO4", "space_group": "I4_1/acd", "property": "Bader charges", "method": {"name": "r²SCAN, with Bader's analysis of the density", "program": "our DFT code", "known_error": "In our tests on over 100 crystals, our DFT code's and VASP's mean charges of an element differed by 0.01 e in the median, and by about 0.3 e at most, in perchlorates, where our DFT code's match a calculation with all the electrons."}, "notes": ["Sites are numbered by element in the order of the structure's list, and are given only where an element's atoms differ by 0.05 e or more.", "A Bader charge is not an oxidation state: in a salt it's usually smaller, and in an alloy it also counts how the atoms share the space.", "Our own script averages the atoms' charges, and gives any maximum of the density on a bond between two like atoms of a non-metal or metalloid to those atoms.", "Electrons between the atoms, as in an electride, count as an atom's unless the density has a maximum there.", "The values leave out spin–orbit coupling.", "The remaining notes are on the crystal's structure and ground state.", "Without a U, r²SCAN can turn an insulating oxide or halide with moments into a metal.", "The magnetic orders were compared without spin–orbit coupling, which is strong on Ir, and can change which is lowest.", "r²SCAN can give a metal moments that are too large, or that the real one lacks, and can choose the wrong order."], "caution": "The crystal's structure or ground state is in some doubt; see the notes after the results.", "structure": {"origin_choice": 2, "cell": {"a": 5.34, "c": 24.76}, "sites": [["Ca", "16d", 0, 0.25, 0.0491], ["Ir", "8a", 0, 0.25, 0.375], ["O", "16d", 0, 0.25, 0.2923], ["O", "16f", 0.1775, 0.4275, 0.125]], "relaxed_in": "r²SCAN", "starting_structure": "a guess, made by putting other elements into another crystal's structure, and relaxing or resizing it with learned potentials"}, "values": {"mean_charges_e": {"Ca": 1.59, "Ir": 1.74, "O": -1.23}, "charges_of_unlike_sites_e": {"O1": -1.34, "O2": -1.12}, "mean_basin_volumes_Å3": {"Ca": 12.0, "Ir": 11.7, "O": 13.1}}, "ground_state": {"method": "r²SCAN", "program": "our DFT code", "energy_above_hull_meV_per_atom": 75, "magnetic_order": "ferromagnetic", "kind_of_order_is_decided_in_this_method": false}, "notes_on_the_results": {"notes": ["The remaining notes are on the crystal's structure and ground state.", "Another structure of this formula, one from OQMD in space group Cmmm, lies 39 meV per atom below the crystal.", "Another structure of this formula, one from the Materials Project in space group P-62m, lies 32 meV per atom below the crystal.", "The magnetic order is undecided, since the lowest states are too close to rank with confidence.", "The Ir ions lie on a symmetry axis and, by a rough count from the net moment, may have their d level partly filled. Uniform strains that split it led to no clearly lower state, but no run started from a Jahn–Teller distortion that alternates from ion to ion. So r²SCAN could have missed a gap that needs such a distortion, or an order of the orbitals or charges.", "The ground state's Fermi level lies about 0.8 eV below a gap of about 1.3 eV, with 4 holes between them for every 28 atoms.", "Spin–orbit coupling takes the ground state's density of states at the Fermi level from 0.31 to 0.22 per eV per atom.", "Spin–orbit coupling takes the ground state's largest spin moment from 0.42 to 0.06 μB."]}, "run_times": {"this_property": ["Our DFT code, r²SCAN single point with Bader charges (28 atoms, 256 k-points, spin-polarised): 78 s on 16 vCPUs (AMD EPYC)."]}}